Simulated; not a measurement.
{"formula": "Au2AgGe", "space_group": "P4/mmm", "property": "Mössbauer parameters", "of": {"nucleus": "197Au"}, "method": {"name": "r²SCAN", "program": "dft", "known_error": "Those of linear gold(I) were 11 to 38% too small, and those of square-planar gold(III) up to 1.9 mm/s off, most of all where the measured one is near zero."}, "notes": ["Spin–orbit coupling is left out, which can move the gradients at and beside Au. In our tests it moved some heavy elements' by next to nothing, and Bi's in Bi₂Se₃ by over half."], "values": {"sites": {"Au": {"isomer_shift_mm_per_s": null, "quadrupole_splitting_mm_per_s": -1.82, "Vzz_1e21_V_per_m2": -17.1, "asymmetry": 0, "Vzz_axis": "along c (towards a neighbouring Au)"}}}, "structure": {"cell": {"a": 3.517, "c": 5.74}, "sites": [["Au", "2g", 0, 0, 0.251], ["Ag", "1c", 0.5, 0.5, 0], ["Ge", "1d", 0.5, 0.5, 0.5]], "relaxed_in": "r²SCAN", "starting_structure": "a calculated one from the Alexandria database"}, "ground_state": {"method": "r²SCAN", "program": "dft", "energy_above_hull_meV_per_atom": 128, "magnetic_order": "none"}, "notes_on_the_results": {"notes": ["The parameters are for atoms at rest. Velocities are for the γ ray of 77.3 keV. The splitting has the sign of eQVzz, for the ground level's tabulated quadrupole moment Q of +547 mb (Stone, IAEA, INDC(NDS)-0833, 2021).", "At Au the isomer shift comes out as +1.60 mm/s.", "By Löwdin's projections in the DFT code, Au's d orbitals hold 9.70 electrons, and dxy + dx²−y² − (dxz + dyz)/2 − dz² is +0.01, with z along the axis of Vzz. These counts move charge from anions to cations, so they compare only between sites with like neighbours, and to about 0.03 electron. A positive imbalance makes Vzz more positive, but uneven p orbitals, which aren't counted, often outweigh it.", "The isomer shift is against a source in Pt, from the density at the nucleus by a straight line that is fitted to the measured shifts of 12 sites. It misses those by nearly a fifth of their range, so the shift isn't given as a value."]}, "run_times": {"this_property": ["r²SCAN single point with electric field gradients (4 atoms, 13,754 k-points): 86 s on 4 vCPUs (Intel Xeon).", "r²SCAN single point with electric field gradients on a coarser k-mesh as a check (4 atoms, 5,488 k-points): 53 s on 4 vCPUs (Intel Xeon).", "r²SCAN single point (4 atoms, 3,072 k-points): 24 s on 4 vCPUs (Intel Xeon).", "Together these used 11 vCPU-minutes."]}}